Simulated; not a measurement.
{"formula": "V5Si3", "space_group": "I4/mcm", "property": "relaxed structure and ground state", "method": {"name": "rVV10", "program": "VASP 6.6.1", "in_general": "The crystal is relaxed with density functional theory in VASP, a plane-wave PAW code, using rVV10, a nonlocal van der Waals functional, with spin. DFT starts from a learned potential's guess (PET-MAD or PET-OMat) where that lies near the starting structure, and from the starting structure too where the guess goes far. A few collinear magnetic orders are tried wherever a moment survives, and the relaxation keeps the starting symmetry unless such an order lowers it. All this is at 0 K, for perfectly ordered crystals, without zero-point energy, spin–orbit coupling or a Hubbard U. VASP gives the energies, forces and stresses, and our own optimiser moves the atoms and the cell, with the stress corrected for the finite cutoff."}, "values": {"volume_Å3_per_atom": 13.13, "density_g_per_cm3": 5.36, "formation_energy_eV_per_atom": -0.502, "band_gap_eV": 0.0, "magnetic_order": "none"}, "structure": {"cell": {"a": 9.416, "c": 4.739}, "sites": [["V", "4b", 0, 0.5, 0.25], ["V", "16k", 0.0748, 0.2246, 0], ["Si", "4a", 0, 0, 0.25], ["Si", "8h", 0.1659, 0.6659, 0]], "relaxed_in": "rVV10", "starting_structure": "a measured one from the Crystallography Open Database", "before_relaxation": {"space_group": "I4/mcm", "cell": {"a": 9.429, "c": 4.756}, "sites": [["V", "4b", 0, 0.5, 0.25], ["V", "16k", 0.074, 0.223, 0], ["Si", "4a", 0, 0, 0.25], ["Si", "8h", 0.17, 0.67, 0]]}}, "measured": ["Measured at an unlisted temperature: a = 9.429 Å and c = 4.756 Å (Acta Chemica Scandinavica 9, 1107, 1955; COD 1539602). The relaxed volume is 0.6% smaller. In the measured cell, the relaxed fractional coordinates put every atom within 0.06 Å of its measured place."], "notes_on_the_results": {"notes": ["Relaxed V₅Si₃: space group I4/mcm, 16 atoms in the primitive cell, 13.13 Å³ per atom, 5.36 g/cm³", "Neighbours: V1 has 10 V (2 at 2.37 and 8 at 2.94 Å) and 4 Si at 2.51 Å. V2 has 6 Si at 2.49 to 2.72 Å and 9 V at 2.67 to 3.15 Å. Si1 has 2 Si at 2.37 Å and 8 V at 2.52 Å. Si2 has 10 V at 2.49 to 2.72 Å.", "Formation energy: −0.502 eV per atom, from bcc V (space group Im-3m) and Si (space group Fd-3m).", "Magnetism: no moments. No lower state came from starting with parallel or opposed spins.", "Band gap (rVV10): none, so it is a metal. The density of states at the Fermi level, averaged over about 0.1 eV, is 0.66 per eV per atom."]}, "run_times": {"this_calculation": ["VASP, rVV10 single point, 16 runs: from 52 s (16 atoms, 24 k-points, spin-polarised, light settings) to 11 min (32 atoms, 80 k-points, spin-polarised, light settings) on 32 vCPUs, summing to 51 min.", "The learned potential PET-OMat, finite-difference Hessian to precondition DFT's relaxation (16 atoms): 9 s on 4 vCPUs (AMD EPYC).", "VASP, rVV10 relaxation (16 atoms, 160 k-points, 4 steps): 5.0 min on 32 vCPUs (AMD EPYC).", "VASP, rVV10 single point with band energies (16 atoms, 320 k-points, bands at 82 k-points): 3.7 min on 32 vCPUs (Intel Xeon).", "Together these used 32 vCPU-hours."]}}